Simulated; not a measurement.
{"formula": "Y6ZnS4", "space_group": "Cmcm", "property": "relaxed structure and formation energy", "method": {"name": "r²SCAN", "program": "dft", "known_error": "On compounds other than oxides and halides in our tests, it missed measured formation enthalpies by 0.06 eV per atom and volumes by 1.6% on average. Its competing phases and elements may have used any of our builds. Put on one zero, their energies agreed within 0.13 meV per atom in nine of ten, but about one magnetic run in fifty ended in another state."}, "notes": ["A learned potential took the relaxation's first steps, and DFT finished it. No distortion of lower symmetry was looked for, except any that an order of spins or orbitals brings, so the crystal may be unstable against one.", "The hull is built from a list of measured and predicted phases of these elements, in the same method. Most of those were relaxed by a learned potential and then loosely by DFT, which in a few left the potential's cell as it was.", "In our tests the cohesive energies of 22 transition metals missed by 0.4 eV per atom on average, and a compound carries its elements' errors in proportion.", "The states at the Fermi level are averaged over about 0.1 eV.", "A label such as Y1 counts that element's sites, in the structure's order.", "The formation energy is relative to hcp Y (ferromagnetic in r²SCAN, unlike the real metal; the moments lower that metal by about 40 meV per Y atom), hcp Zn and orthorhombic S₈.", "Our list of phases has no other structure of this formula, so none was compared."], "structure": {"cell": {"a": 3.911, "b": 12.909, "c": 20.039}, "sites": [["Y", "4a", 0, 0, 0], ["Y", "4c", 0, 0.1654, 0.25], ["Y", "8f", 0, 0.2726, 0.5863], ["Y", "8f", 0, 0.4543, 0.1627], ["Zn", "4c", 0, 0.8387, 0.25], ["S", "8f", 0, 0.0905, 0.1225], ["S", "8f", 0, 0.3617, 0.0396]], "relaxed_in": "r²SCAN", "before_relaxation": {"source": "a calculated one from the Alexandria database", "space_group": "Cmcm", "cell": {"a": 3.918, "b": 12.966, "c": 20.056}, "sites": [["Y", "4a", 0, 0, 0], ["Y", "4c", 0, 0.1688, 0.25], ["Y", "8f", 0, 0.2725, 0.5848], ["Y", "8f", 0, 0.4562, 0.1622], ["Zn", "4c", 0, 0.841, 0.25], ["S", "8f", 0, 0.0918, 0.1231], ["S", "8f", 0, 0.3623, 0.0401]]}}, "values": {"formation_energy_eV_per_atom": -1.754, "energy_above_hull_meV_per_atom": 0, "cohesive_energy_eV_per_atom": 5.21, "band_gap_eV": 0.0, "states_at_fermi_level_per_eV_per_atom": 0.56, "unenhanced_sommerfeld_coefficient_mJ_per_K2_per_mol_of_atoms": 1.32, "density_g_per_cm3": 4.77, "volume_Å3_per_atom": 22.99, "magnetic_order": "none", "dimensions_of_bonding": 3, "is_polar": false, "nearest_neighbours_Å": {"Y–S": 2.72, "Y–Zn": 2.97}, "neighbours": {"Y1": "6 S (2 at 2.72 and 4 at 2.76 Å) [YS₆ octahedron]", "Y2": "2 S at 2.73 Å and 2 Zn at 2.97 Å", "Y3": "5 S (2 at 2.73, 1 at 2.77 and 2 at 2.78 Å) and 1 Zn at 3.58 Å [YS₅ square pyramid]", "Y4": "3 S (1 at 2.74 and 2 at 2.75 Å), 2 Zn at 3.02 Å and 1 Y at 3.50 Å", "Zn": "8 Y (2 at 2.97, 4 at 3.02 and 2 at 3.58 Å)", "S1": "6 Y (1 at 2.72, 3 at 2.73 and 2 at 2.75 Å)", "S2": "6 Y at 2.74 to 2.78 Å"}, "shortest_distances_of_other_pairs_Å": {"Zn–Zn": 3.91}, "lowest_mixture_of_other_formulas": [{"formula": "Y7ZnS5", "space_group": "Cmcm", "share_of_atoms": 0.788, "formation_energy_eV_per_atom": -1.829, "structure_is_from": "Alexandria"}, {"formula": "Y4ZnS2", "space_group": "Cmcm", "share_of_atoms": 0.212, "formation_energy_eV_per_atom": -1.435, "structure_is_from": "Alexandria"}], "energy_above_that_mixture_meV_per_atom": -8}, "notes_on_the_results": {"notes": ["Through its 2 to 6 S, each Y shares edges with 0 to 12 Y, and corners with 6 to 10 Y (Y–S–Y 87 to 179°). That count leaves out Zn.", "The relaxed crystal is itself among the listed phases, one from Alexandria.", "No lower state came from starting with parallel or opposed spins."]}, "run_times": {"relaxation_and_ground_state": ["The learned potential PET-MAD, first guess at the structure, which DFT may not use (22 atoms): 12 s on 4 vCPUs (AMD EPYC).", "r²SCAN single point (22 atoms, 24 k-points, spin-polarised): 39 s on 4 vCPUs (AMD EPYC).", "r²SCAN single point, 11 runs: from 12 s (22 atoms, 96 k-points, light settings) to 88 s (44 atoms, 48 k-points, spin-polarised, light settings) on 16 vCPUs (AMD EPYC), summing to 6.8 min.", "r²SCAN relaxation (22 atoms, 80 k-points, 5 steps): 17 s on 16 vCPUs (AMD EPYC).", "r²SCAN single point with band energies (22 atoms, 80 k-points, bands at 112 k-points): 26 s on 16 vCPUs (AMD EPYC).", "Together these used 2.1 vCPU-hours."]}}